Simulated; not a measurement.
{"formula": "La3Ag7Si4", "space_group": "C2/m", "property": "plasma frequency and Fermi velocity", "method": {"name": "r²SCAN", "program": "The DFT code and BoltzTraP2 26.3.1", "known_error": "In our tests on 28 metals, its plasma frequencies missed the measured ones by 13% in the median and were mostly too high, most of all in the magnets Fe and FeSn, at 1.7 and 2.6 times the measured."}, "notes": ["BoltzTraP2 interpolated the bands from 1412 irreducible k-points. The sums over the Fermi surface are at 300 K, without spin–orbit coupling. The plasma frequency is Drude's, unscreened. All electrons are taken to have one mean free path λ, which isn't calculated. Correlations that make electrons heavier are left out."], "values": {"plasma_frequency_eV": 2.67, "rms_fermi_velocity_1e5_m_per_s": 4.31, "resistivity_times_mean_free_path_1e-16_ohm_m2": 31.2, "lowest_plasma_frequency_eV": 2.0, "highest_plasma_frequency_eV": 3.48, "resistivity_times_mean_free_path_along_best_axis_1e-16_ohm_m2": 19.0, "resistivity_times_mean_free_path_along_worst_axis_1e-16_ohm_m2": 53.9}, "structure": {"cell": {"a": 16.518, "b": 4.435, "c": 9.682, "beta": 125.69}, "sites": [["La", "2a", 0, 0, 0], ["La", "4i", 0.3033, 0, 0.2975], ["Ag", "2c", 0, 0, 0.5], ["Ag", "4i", 0.1564, 0, 0.418], ["Ag", "4i", 0.3303, 0, 0.9813], ["Ag", "4i", 0.4911, 0, 0.6981], ["Si", "4i", 0.1215, 0, 0.8342], ["Si", "4i", 0.3414, 0, 0.7232]], "relaxed_in": "r²SCAN", "starting_structure": "a calculated one from the Alexandria database"}, "ground_state": {"method": "r²SCAN", "program": "dft", "energy_above_hull_meV_per_atom": 85, "magnetic_order": "none"}, "notes_on_the_results": {"notes": ["The plasma frequency is 3.48 eV along b, 2.29 at 2° from the normal to the bc plane and 2.00 at 2° from c, with a root mean square of 2.67. On their own k-mesh, these sums have 0.30 states per eV and atom at the Fermi level.", "The resistivity times λ is 19.0 × 10⁻¹⁶ Ω m² along b, 39.6 at 2° from the normal to the bc plane and 53.9 at 2° from c, with a harmonic mean of 31.2."]}, "run_times": {"this_property": ["r²SCAN single point with band energies, 8 runs (14 atoms, 160 k-points): from 17 s (bands at 85 k-points) to 42 s (bands at 706 k-points) on 16 vCPUs (AMD EPYC), summing to 4.1 min.", "BoltzTraP2, band interpolation and Boltzmann transport, 4 runs (14 atoms, 5 bands): from 3 s (85 irreducible k-points) to 11 s (1,412 irreducible k-points) on 4 vCPUs (AMD EPYC), summing to 22 s.", "Together these used 67 vCPU-minutes."]}}